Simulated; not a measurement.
{"formula": "Na4Lu(CO3)3F", "space_group": "Cc", "property": "spin–orbit splittings at the band edges", "method": {"name": "r²SCAN with spin–orbit coupling", "program": "dft", "known_error": "In our tests on 11 semiconductors with no atom heavier than tellurium, r²SCAN's split-off energies were typically 5% under the measured ones (in Carrier and Wei, arXiv:cond-mat/0403409), while its gaps are usually too narrow, and its spin splittings have had only one test against measurement (Sakano et al., arXiv:1205.3005)."}, "notes": ["The bands, and so the gap, were made self-consistent with spin–orbit coupling, with no atom moved.", "r²SCAN puts lutetium's filled 4f level too high, so it may form the valence top here or mix into it, where a real crystal's doesn't.", "Coordinates of k are in the reciprocal axes of the conventional cell.", "The remaining notes are on the crystal's structure and ground state.", "The gap in r²SCAN is typically 20 to 30% too narrow, by our tests."], "structure": {"cell": {"a": 7.961, "b": 15.865, "c": 13.767, "beta": 101.15}, "sites": [["Na", "4a", 0, 0.0002, 0], ["Na", "4a", 0.118, 0.3912, 0.8352], ["Na", "4a", 0.1237, 0.4016, 0.581], ["Na", "4a", 0.1285, 0.3788, 0.3386], ["Na", "4a", 0.13, 0.3869, 0.0824], ["Na", "4a", 0.2334, 0.1776, 0.3948], ["Na", "4a", 0.2483, 0.1624, 0.1563], ["Na", "4a", 0.2602, 0.1806, 0.9166], ["Lu", "4a", 0.2498, 0.2069, 0.6444], ["Lu", "4a", 0.4913, 0.4796, 0.2543], ["C", "4a", 0.3512, 0.0129, 0.6764], ["C", "4a", 0.36, 0.0036, 0.9211], ["C", "4a", 0.4242, 0.32, 0.765], ["C", "4a", 0.4404, 0.2994, 0.5303], ["C", "4a", 0.4385, 0.307, 0.0216], ["C", "4a", 0.4449, 0.3047, 0.2639], ["O", "4a", 0.0023, 0.2561, 0.0979], ["O", "4a", 0.0359, 0.1215, 0.2709], ["O", "4a", 0.036, 0.1482, 0.9989], ["O", "4a", 0.0687, 0.1427, 0.5217], ["O", "4a", 0.097, 0.1628, 0.7583], ["O", "4a", 0.1875, 0.0001, 0.1609], ["O", "4a", 0.1957, 0.0127, 0.8882], ["O", "4a", 0.2691, 0.3331, 0.7171], ["O", "4a", 0.2749, 0.2974, 0.5013], ["O", "4a", 0.2918, 0.3227, 0.9717], ["O", "4a", 0.3205, 0.3568, 0.2386], ["O", "4a", 0.4073, 0.0899, 0.6803], ["O", "4a", 0.424, 0.0698, 0.44], ["O", "4a", 0.4291, 0.2314, 0.2943], ["O", "4a", 0.4529, 0.07, 0.9347], ["O", "4a", 0.4538, 0.0488, 0.1866], ["O", "4a", 0.4611, 0.2463, 0.8005], ["O", "4a", 0.4701, 0.2403, 0.0772], ["F", "4a", 0.3146, 0.4997, 0.3507], ["F", "4a", 0.3254, 0.4973, 0.1133]], "relaxed_in": "r²SCAN", "starting_structure": "a calculated one from the Materials Project"}, "values": {"r²SCAN_gap_without_the_coupling_eV": 5.34, "r²SCAN_gap_with_the_coupling_eV": 5.34, "valence_top_at": "near k = (0.17, 1, −0.17)", "conduction_bottom_at": "Γ", "valence_spin_splitting_meV": 0, "valence_spin_splitting_coefficient_α_eV_Å": "under 0.05", "conduction_spin_splitting_meV": 0, "conduction_spin_splitting_coefficient_α_eV_Å": "under 0.05"}, "ground_state": {"method": "r²SCAN", "program": "dft", "energy_above_hull_meV_per_atom": 0, "magnetic_order": "none"}, "notes_on_the_results": {"notes": ["Without the coupling, neither edge is a threefold level that lies clear of the other bands, so no split-off energy is given.", "Spins at the valence edge: the band's two branches lie within 1 meV of each other. Near the zone-boundary point k = (0, 1, 0) they have no splitting that is linear in k, or one with a coefficient under 0.05 eV Å.", "Spins at the conduction edge: the band's two branches lie within 1 meV of each other. Near Γ they have no splitting that is linear in k, or one with a coefficient under 0.05 eV Å. The fit gives about 0.007, which is too small to be resolved here."]}, "run_times": {"this_property": ["r²SCAN+SOC single point with band energies (72 atoms, 12 k-points, with a search for the band edges over many further k-points): 6.6 min on 16 vCPUs (AMD EPYC)."]}}